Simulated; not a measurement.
{"formula": "PN4H8Cl", "space_group": "Pbcn", "property": "band gap under pressure", "method": {"name": "r²SCAN+rVV10, from cells of slightly less and more volume with the shape and atoms relaxed, at 0 K", "program": "dft", "known_error": "In our tests of r²SCAN on nine mostly stiff crystals without moments, the gap's dE/d ln V was on average 1.0 eV from the measured one and its dE/dP 7 meV per GPa, though a soft crystal's error per GPa can be many times that."}, "notes": ["Its molecules, chains or layers are only weakly bound to one another, so the modulus, and any slope per GPa, is rough.", "The remaining notes are on the crystal's structure and ground state.", "In a crystal of molecules, the gap in r²SCAN+rVV10 was typically 35 to 45% narrower than by G₀W₀ in our tests."], "caution": "The crystal's structure or ground state is in some doubt; see the notes after the results.", "structure": {"cell": {"a": 4.404, "b": 16.192, "c": 7.668}, "sites": [["P", "4c", 0, 0.128, 0.25], ["N", "8d", 0.1572, 0.1916, 0.1124], ["N", "8d", 0.1763, 0.0652, 0.3785], ["H", "8d", 0.2273, 0.2479, 0.1529], ["H", "8d", 0.2623, 0.1693, 0.0042], ["H", "8d", 0.2525, 0.0098, 0.3349], ["H", "8d", 0.2595, 0.084, 0.4955], ["Cl", "4c", 0, 0.3851, 0.25]], "relaxed_in": "r²SCAN+rVV10", "starting_structure": "a measured one from the Crystallography Open Database"}, "values": {"gap_slope_with_pressure_meV_per_GPa": 186, "gap_slope_with_log_volume_eV": -2.49, "least_direct_gap_slope_with_log_volume_eV": -2.49, "hydrostatic_bulk_modulus_GPa": 13.4}, "ground_state": {"method": "r²SCAN+rVV10", "program": "dft", "energy_above_hull_meV_per_atom": 17, "band_gap_eV": 5.42, "magnetic_order": "none"}, "notes_on_the_results": {"notes": ["With 2% less and more volume (steps of 0.02 in ln V), and the shape and atoms relaxed, the pressure changes by +0.28 and −0.25 GPa, which is a bulk modulus of 13.4 GPa. Each 1% of volume changes a by 0.95%, b by 0.15% and c by −0.10%.", "The r²SCAN+rVV10 gap changes by +51 meV when squeezed and by −48 meV when stretched, so dE/d ln V is −2.49 eV and dE/dP is 186.3 meV per GPa.", "The gap stays direct, so the least direct gap has nearly the same slope.", "The remaining notes are on the crystal's structure and ground state.", "Its volume ends 5% smaller and its cell's a ends 6% shorter than in the measured structure from which it began. The calculation leaves out thermal and zero-point expansion."]}, "run_times": {"this_property": ["r²SCAN+rVV10 relaxation in a fixed cell, 8 runs (56 atoms, 80 k-points): from 20 s to 59 s (both of those: 7 steps) on 16 vCPUs, summing to 4.5 min.", "r²SCAN+rVV10 single point with band energies, 3 runs (56 atoms, 16 k-points, bands at 44 k-points): 17 to 24 s each on 16 vCPUs (Intel Xeon), summing to 62 s.", "Together these used 89 vCPU-minutes."]}}